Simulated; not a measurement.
{"formula": "TaWSe4", "space_group": "P-6m2", "property": "optical response and colour of a metal", "method": {"name": "r²SCAN+rVV10", "program": "dft", "known_error": "In our tests on 21 metals, its reflectance near 633 nm missed the measured one by 4 percentage points in the median, but by 19 to 28 in copper, TiN and AuAl₂, and in an earlier test by 38 in VN."}, "notes": ["The spectrum is that of independent particles, without local fields or spin–orbit coupling. The free electrons' damping isn't calculated, but taken as 0.1 eV. The transitions between bands are smeared by 0.1 eV, and their lifetimes, which would smooth peaks and dips, are left out.", "A reflectance is a flat surface's at normal incidence, and the colour is that of its mirror reflection in daylight. They and ε are means over polarisations. The film is free-standing and has that mean ε, and the sunlight is AM1.5G. The sphere is far smaller than the wavelength, and a value for a range is a mean over photon energy.", "These are the figures of the magnetic order that is given, and can change much with that order. The plasma energy and colour can be far off if the moments are false. Local fields would change ε most for light polarised perpendicular to its layers.", "The lowest plasmon is taken as the first energy at which ε₁ rises through zero with an ε₂ under 2, or under 5 if that zero is sharp. The strongest peak of energy loss can lie far higher. Over 8 eV ε₁ often grazes zero, so the plasmon can be many eV wide, and another zero could have counted. Its energy hasn't been tested against measurement.", "The remaining notes are on the crystal's structure and ground state.", "The magnetic orders were compared without spin–orbit coupling, which is strong on Ta, and can change which is lowest."], "caution": "The crystal's structure or ground state is in some doubt; see the notes after the results.", "values": {"unscreened_plasma_energy_of_free_electrons_eV": 1.73, "least_unscreened_plasma_energy_over_polarisations_eV": 0.62, "polarisation_of_plasmon_and_onset": "across c", "lowest_plasmon_eV": 21.56, "interband_onset_eV": 1.1, "reflectance_percent": {"450 nm": 42, "550 nm": 33, "633 nm": 31, "650 nm": 31}, "permittivity_at_633_nm": {"ε1": 12, "ε2": 3.8}, "interband_ε2": {"0.5 eV": 3.3, "0.75 eV": 0.61, "1 eV": 0.93, "1.25 eV": 3.6, "1.5 eV": 4.7, "2 eV": 3.7, "3 eV": 14, "5 eV": 12}, "colour_CIELAB": {"L*": 65, "a*": 2, "b*": -10, "C*": 10}, "sunlight_absorbed_by_an_opaque_piece_percent": 67, "daylight_through_a_10_nm_film_percent": 51, "width_of_hyperbolic_range_eV": 0.16, "absorption_of_a_small_sphere_in_water_um2_per_um3": {"400 to 700 nm": 4.9, "700 to 1350 nm": 2.2}, "mean_interband_ε2_from_800_to_2500_nm": 2.4}, "structure": {"cell": {"a": 3.381, "c": 13.038}, "sites": [["Ta", "1a", 0, 0, 0], ["W", "1b", 0, 0, 0.5], ["Se", "2h", "1/3", "2/3", 0.1295], ["Se", "2i", "2/3", "1/3", 0.3746]], "relaxed_in": "r²SCAN+rVV10", "starting_structure": "a calculated one from the Materials Project"}, "ground_state": {"method": "r²SCAN+rVV10", "program": "dft", "energy_above_hull_meV_per_atom": 19, "magnetic_order": "ferromagnetic", "kind_of_order_is_decided_in_this_method": false}, "notes_on_the_results": {"notes": ["The free electrons' plasma energy is 1.73 eV (2.1 across c and 0.6 along c). The plasmon is given for light polarised across c, where the crystal conducts best. That polarisation's ε₁ first rises through zero at 0.55 eV, but with an ε₂ of 3.2 that is too damped to count as a plasmon. With such a loss a zero counts only if its width is under a fifth of its energy, and this one's width is 0.13 eV, which depends on the assumed damping. The lowest zero that is sharp, or has little loss, is the plasmon at 21.56 eV.", "Up to 8 eV, the mean ε₂ of the transitions between bands has local peaks of 3.1 at 0.5 eV, 15 at 2.9 eV and 15 at 4.7 eV. For light polarised across c, the ε₂ of the transitions between bands first reaches 1 at 1.10 eV. A clear window, in which it stays under 1 just above the plasmon, is looked for only where the plasmon lies under 5 eV.", "At 633 nm, depending on the polarisation, it reflects 35% across c and 25% along c, a contrast of 9 points by the unrounded values.", "Between 0.5 and 5 eV, a small sphere of it in water absorbs with its most prominent peak at 0.50 eV, where its cross-section for each volume is 9.1 μm² per μm³ and ε is −2.6 + 4.0i for the polarisation that absorbs most. By 5 eV that cross-section has risen further, to 34. The sphere's plasmon needs ε₁ near −3.5 and a small ε₂.", "From 0.3 eV, the lowest energy that is looked at, to 0.46 eV the crystal is hyperbolic: ε₁ is negative for one polarisation and positive for another, and in both larger in size than ε₂. The loss matters least at 0.31 eV, where ε is −27 + 13i across c and 13 + 2.1i along c. Its upper end is set by the negative ε₁, and just beyond it ε is −4.5 + 4.6i across c.", "The remaining notes are on the crystal's structure and ground state.", "The crystal lies 19 meV per atom above another structure of this formula, one from our own calculations in space group Pm.", "The magnetic order is undecided, since the lowest states are too close to rank with confidence. DFT often gives a metal weak moments that the real one lacks, so this one's may not be real.", "Spin–orbit coupling takes the ground state's density of states at the Fermi level from 0.26 to 0.32 per eV per atom."]}, "run_times": {"this_property": ["r²SCAN+rVV10 single point with independent-particle optics (6 atoms, 900 k-points, 94 bands, k·p interpolation between the k-points, spin-polarised): 2.5 min on 4 vCPUs (AMD EPYC)."]}}